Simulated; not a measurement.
{"formula": "Ti2TaAl", "space_group": "Cmcm", "property": "relaxed structure and formation energy", "method": {"name": "r²SCAN", "program": "dft", "known_error": "On alloys and other crystals with few anions or none in our tests, it missed measured formation enthalpies by 0.05 eV per atom and volumes by 1.5% on average. Its competing phases and elements may have used any of our builds. Put on one zero, their energies agreed within 0.13 meV per atom in nine of ten, but about one magnetic run in fifty ended in another state."}, "notes": ["A learned potential took the relaxation's first steps, and DFT finished it. No distortion of lower symmetry was looked for, except any that an order of spins or orbitals brings, so the crystal may be unstable against one.", "The values with spin–orbit coupling rest on a further run, with no atom moved. All the others leave it out.", "The hull is built from a list of measured and predicted phases of these elements, in the same method. Most of those were relaxed by a learned potential and then loosely by DFT, which in a few left the potential's cell as it was.", "In our tests the cohesive energies of 22 transition metals missed by 0.4 eV per atom on average, and a compound carries its elements' errors in proportion.", "The states at the Fermi level are averaged over about 0.1 eV.", "The formation energy is relative to ω-Ti (lower in r²SCAN than its usual form), bcc Ta and fcc Al.", "Our list of phases has no other structure of this formula, so none was compared."], "values": {"formation_energy_eV_per_atom": -0.269, "energy_above_hull_meV_per_atom": 11, "cohesive_energy_eV_per_atom": 5.5, "band_gap_eV": 0.0, "states_at_fermi_level_per_eV_per_atom": 0.63, "unenhanced_sommerfeld_coefficient_mJ_per_K2_per_mol_of_atoms": 1.49, "density_g_per_cm3": 7.55, "volume_Å3_per_atom": 16.69, "magnetic_order": "none", "formation_energy_with_spin_orbit_eV_per_atom": -0.27, "band_gap_with_spin_orbit_eV": 0.0, "states_at_fermi_level_with_spin_orbit_per_eV_per_atom": 0.65, "dimensions_of_bonding": 3, "is_polar": false, "nearest_neighbours_Å": {"Ti–Ta": 2.75, "Ti–Al": 2.77}, "neighbours": {"Ti": "4 Ta (1 at 2.75, 2 at 2.86 and 1 at 2.88 Å), 4 Al (1 at 2.77, 2 at 2.79 and 1 at 2.86 Å) and 4 Ti (1 at 2.82, 2 at 2.97 and 1 at 3.27 Å)", "Ta": "8 Ti (2 at 2.75, 4 at 2.86 and 2 at 2.88 Å), 4 Al (2 at 2.98 and 2 at 3.05 Å) and 2 Ta at 3.47 Å", "Al": "8 Ti (2 at 2.77, 4 at 2.79 and 2 at 2.86 Å) and 4 Ta (2 at 2.98 and 2 at 3.05 Å) [anticuboctahedron]"}, "shortest_distances_of_other_pairs_Å": {"Al–Al": 3.91}, "lowest_mixture_of_other_formulas": [{"formula": "Ti3Al", "space_group": "P6_3/mmc", "share_of_atoms": 0.5, "formation_energy_eV_per_atom": -0.296, "structure_is_from": "the Materials Project"}, {"formula": "TiTaAl", "space_group": "P6_3/mmc", "share_of_atoms": 0.375, "formation_energy_eV_per_atom": -0.349, "structure_is_by_analogy": true}, {"formula": "Ta", "space_group": "P-42_1m", "share_of_atoms": 0.125, "formation_energy_eV_per_atom": -0.01, "lies_below_the_elements_reference": true, "structure_is_from": "the Materials Project"}], "energy_above_that_mixture_meV_per_atom": 11}, "structure": {"cell": {"a": 6.083, "b": 9.448, "c": 4.647}, "sites": [["Ti", "8g", 0.2315, 0.0976, 0.25], ["Ta", "4c", 0, 0.3638, 0.25], ["Al", "4c", 0, 0.8338, 0.25]], "relaxed_in": "r²SCAN", "before_relaxation": {"source": "a guess, made by putting other elements into another crystal's structure, and relaxing or resizing it with learned potentials", "space_group": "Cmcm", "cell": {"a": 6.077, "b": 9.512, "c": 4.627}, "sites": [["Ti", "8g", 0.2356, 0.0988, 0.25], ["Ta", "4c", 0, 0.3618, 0.25], ["Al", "4c", 0, 0.8352, 0.25]]}}, "notes_on_the_results": {"notes": ["The relaxed crystal is itself among the listed phases, one built by analogy with a form of Ti₂NbAl.", "No lower state came from starting with parallel or opposed spins."]}, "run_times": {"relaxation_and_ground_state": ["The learned potential PET-MAD, first guess at the structure, which DFT may not use (8 atoms): 10 s on 4 vCPUs (AMD EPYC).", "r²SCAN single point, 9 runs (8 atoms): from 6 s (240 k-points, light settings) to 18 s (240 k-points, spin-polarised, light settings) on 4 vCPUs (AMD EPYC), summing to 1.9 min.", "r²SCAN single point, 2 runs (16 atoms, 120 k-points, spin-polarised, light settings): 12 to 17 s each on 16 vCPUs (AMD EPYC).", "r²SCAN relaxation (8 atoms, 288 k-points, 6 steps): 10 s on 16 vCPUs (AMD EPYC).", "r²SCAN single point with band energies (8 atoms, 360 k-points, bands at 266 k-points): 13 s on 16 vCPUs (AMD EPYC).", "r²SCAN single point with density of states (8 atoms, 175 k-points, 1,400-point k-mesh for the density of states): 7 s on 16 vCPUs (AMD EPYC).", "r²SCAN+SOC single point with density of states (8 atoms, 175 k-points, 1,400-point k-mesh for the density of states): 19 s on 16 vCPUs (AMD EPYC).", "Together these used 29 vCPU-minutes."]}}